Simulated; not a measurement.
{"formula": "C15H13Br4NO4", "space_group": "P-1", "property": "relaxed structure and formation energy", "method": {"name": "r²SCAN+rVV10", "program": "dft", "known_error": "On molecular and organic crystals with hydrogen in our tests, none with a Hubbard U, it put 14 formation energies 0.1 eV per atom below their measured enthalpies, and made volumes 5% too small, on average. Its competing phases and elements may have used any of our builds. Put on one zero, their energies agreed within 0.13 meV per atom in nine of ten, but about one magnetic run in fifty ended in another state."}, "notes": ["The hull is built from a list of measured and predicted phases of these elements, in the same method. Most of those were relaxed by a learned potential and then loosely by DFT, which in a few left the potential's cell as it was.", "The formation energy leaves out zero-point energy, which matters with so much hydrogen.", "The cohesive energy is relative to free atoms, and not to free molecules.", "An organic compound can lie far above the hull and still keep, since its bonds change only over high barriers.", "The groups are judged by their atoms' distances, and leave out bonds to metals.", "A label such as C1 counts that element's sites, in the structure's order.", "The formation energy is relative to graphite, H₂ molecules, O₂ molecules, N₂ molecules and solid Br₂.", "Our list of phases has no other structure of this formula, so none was compared.", "In a crystal of molecules, the gap in r²SCAN+rVV10 was typically 35 to 45% narrower than by G₀W₀ in our tests."], "structure": {"cell": {"a": 8.964, "b": 9.547, "c": 11.061, "alpha": 85.38, "beta": 69.74, "gamma": 77.23}, "sites": [["C", "2i", 0.0149, 0.3676, 0.4035], ["C", "2i", 0.0668, 0.148, 0.0595], ["C", "2i", 0.1116, 0.292, 0.0227], ["C", "2i", 0.2339, 0.9269, 0.4676], ["C", "2i", 0.2472, 0.6206, 0.6017], ["C", "2i", 0.2511, 0.7618, 0.6327], ["C", "2i", 0.2634, 0.4363, 0.0729], ["C", "2i", 0.3028, 0.7235, 0.1327], ["C", "2i", 0.3394, 0.5028, 0.6414], ["C", "2i", 0.3479, 0.7794, 0.7011], ["C", "2i", 0.3664, 0.4507, 0.1498], ["C", "2i", 0.3865, 0.5867, 0.1793], ["C", "2i", 0.4402, 0.5188, 0.7113], ["C", "2i", 0.4506, 0.3292, 0.1919], ["C", "2i", 0.4455, 0.6604, 0.7407], ["H", "2i", 0.0232, 0.8628, 0.9831], ["H", "2i", -0.0148, 0.8638, 0.8362], ["H", "2i", 0.0559, 0.2667, 0.3507], ["H", "2i", 0.0441, 0.4569, 0.3374], ["H", "2i", 0.0058, 0.38, 1.049], ["H", "2i", 0.0717, 0.3628, 0.4765], ["H", "2i", 0.172, 0.0607, 0.024], ["H", "2i", 0.1392, 0.0013, 0.4409], ["H", "2i", 0.1778, 0.3004, 0.9196], ["H", "2i", 0.2877, 0.838, 0.3997], ["H", "2i", 0.2938, 0.7112, 0.0393], ["H", "2i", 0.3278, 0.9821, 0.4692], ["H", "2i", 0.4391, 0.2245, 0.1697], ["O", "2i", 0.158, 0.6059, 0.529], ["O", "2i", 0.1555, 0.8746, 0.5951], ["O", "2i", 0.2171, 0.311, 0.0927], ["O", "2i", 0.2258, 0.5281, 0.9996], ["N", "2i", 0.4753, 0.599, 0.2486], ["Br", "2i", 0.0744, 0.7733, 0.2461], ["Br", "2i", 0.3284, 0.3168, 0.6047], ["Br", "2i", 0.351, 0.9684, 0.7377], ["Br", "2i", 0.4144, 0.8799, 0.1174]], "relaxed_in": "r²SCAN+rVV10", "before_relaxation": {"source": "a measured one from the Crystallography Open Database", "space_group": "P-1", "cell": {"a": 8.992, "b": 9.632, "c": 11.454, "alpha": 84.87, "beta": 71.95, "gamma": 77.55}, "sites": [["C", "2i", 0.0111, 0.3569, 0.4025], ["C", "2i", 0.0464, 0.1653, 0.0669], ["C", "2i", 0.1348, 0.282, 0.0037], ["C", "2i", 0.2332, 0.924, 0.4673], ["C", "2i", 0.2504, 0.6238, 0.6042], ["C", "2i", 0.2601, 0.7621, 0.6303], ["C", "2i", 0.2654, 0.4337, 0.067], ["C", "2i", 0.2951, 0.7193, 0.1337], ["C", "2i", 0.3426, 0.5073, 0.6432], ["C", "2i", 0.3567, 0.7787, 0.6959], ["C", "2i", 0.3643, 0.449, 0.1478], ["C", "2i", 0.3822, 0.583, 0.1777], ["C", "2i", 0.445, 0.5228, 0.7124], ["C", "2i", 0.4471, 0.3295, 0.1901], ["C", "2i", 0.4516, 0.6614, 0.7397], ["H", "2i", 0.009, 0.8604, 0.9848], ["H", "2i", 0.0291, 0.8012, 0.8565], ["H", "2i", 0.0351, 0.2702, 0.3592], ["H", "2i", 0.0419, 0.4323, 0.3454], ["H", "2i", 0.0601, 0.3673, 0.9921], ["H", "2i", 0.0688, 0.3449, 0.4618], ["H", "2i", 0.1213, 0.0837, 0.082], ["H", "2i", 0.1576, 0.0002, 0.4453], ["H", "2i", 0.2074, 0.2516, 0.924], ["H", "2i", 0.2578, 0.8464, 0.413], ["H", "2i", 0.2917, 0.7035, 0.0513], ["H", "2i", 0.329, 0.957, 0.4607], ["H", "2i", 0.4363, 0.2405, 0.1723], ["O", "2i", 0.1559, 0.6083, 0.5362], ["O", "2i", 0.1655, 0.8765, 0.5925], ["O", "2i", 0.2234, 0.3094, 0.0843], ["O", "2i", 0.2315, 0.5223, 0.9938], ["N", "2i", 0.4716, 0.5961, 0.2468], ["Br", "2i", 0.0769, 0.7607, 0.2399], ["Br", "2i", 0.329, 0.3246, 0.6086], ["Br", "2i", 0.3624, 0.965, 0.7326], ["Br", "2i", 0.3993, 0.8764, 0.1217]]}}, "values": {"formation_energy_eV_per_atom": -0.179, "energy_above_hull_meV_per_atom": 309, "cohesive_energy_eV_per_atom": 4.72, "band_gap_eV": 2.6, "gap_is_direct": true, "least_direct_gap_eV": 2.6, "density_g_per_cm3": 2.27, "volume_Å3_per_atom": 11.7, "magnetic_order": "none", "covalent_groups_of_non_metals_per_formula_unit": {"C15H13Br4NO4": 1}, "dimensions_of_bonding": 0, "is_polar": false, "nearest_neighbours_Å": {"C–H": 1.08, "C–O": 1.22, "C–N": 1.31, "C–C": 1.38, "C–Br": 1.88}, "neighbours": {"C1 and C4": "3 H at 1.09 Å and 1 O at 1.44 to 1.45 Å", "C2": "3 H at 1.09 Å and 1 C at 1.50 Å", "C3": "2 H at 1.09 Å (108° apart), 1 O at 1.46 Å and 1 C at 1.50 Å (O–C–C 108°)", "C5 and C6": "1 O at 1.35 Å and 2 C at 1.38 to 1.43 Å", "C7": "2 O at 1.22 and 1.33 Å (123° apart) and 1 C at 1.49 Å", "C8": "1 H at 1.08 Å, 1 C at 1.50 Å and 2 Br at 1.94 and 1.97 Å", "C9 and C10": "2 C at 1.38 to 1.41 Å (121° apart) and 1 Br at 1.88 to 1.89 Å", "C11 and C15": "3 C at 1.38 to 1.49 Å", "C12 and C13": "1 N at 1.31 to 1.35 Å and 2 C at 1.41 to 1.50 Å", "C14": "1 H at 1.08 Å and 2 C at 1.38 and 1.40 Å (C–C–C 121°)", "H1, H2, H3, H4, H5, H6, H7, H8, H9, H10, H11, H12 and H13": "1 C at 1.08 to 1.09 Å", "O1, O2 and O3": "2 C at 1.33 to 1.46 Å (113 to 115° apart)", "O4": "1 C at 1.22 Å", "N": "2 C at 1.31 and 1.35 Å (120° apart)", "Br1, Br2, Br3 and Br4": "1 C at 1.88 to 1.97 Å"}, "lowest_mixture_of_other_formulas": [{"formula": "(H3O)Br", "space_group": "R3m", "share_of_atoms": 0.405, "formation_energy_eV_per_atom": -0.827, "structure_is_from": "the Materials Project"}, {"formula": "C", "share_of_atoms": 0.392}, {"formula": "NH4Br", "space_group": "P-43m", "share_of_atoms": 0.162, "formation_energy_eV_per_atom": -0.6, "structure_is_from": "the Materials Project"}, {"formula": "CO2", "space_group": "Pa-3", "share_of_atoms": 0.041, "formation_energy_eV_per_atom": -1.384, "structure_is_from": "the Materials Project"}], "energy_above_that_mixture_meV_per_atom": 309}, "measured": ["Measured at 298 K: a = 8.992 Å, b = 9.632 Å, c = 11.454 Å, α = 84.87°, β = 71.95° and γ = 77.55° (Zhou et al., Acta Crystallographica E, 2010; COD 2227072). The relaxed volume is 5.9% smaller. In the measured cell, the relaxed fractional coordinates put every atom but H within 0.26 Å of its measured place, and every H within 0.71 Å. A measured place of H is often rough, above all where it was found with X-rays, which hardly see H and put it too near the atom that it is bonded to."], "notes_on_the_results": {"notes": ["DFT reaches this structure both by itself and after a learned potential has taken the relaxation's first steps. No distortion of lower symmetry was looked for, except any that an order of spins or orbitals brings, so the crystal may be unstable against one.", "Its volume ends 6% smaller than in the measured structure from which it began. The calculation leaves out thermal and zero-point expansion.", "The strongest bonds, judged by their lengths, form separate C₁₅H₁₃O₄NBr₄ groups, and the shortest contact between those is H–O at 2.29 Å. Between atoms other than H it is C–O at 3.10 Å.", "No moments survive from a start with parallel spins.", "The band gap is direct, at a point near k = (−0.05, 0.23, 0.25). The conduction bands are as low at a point near k = (−0.17, 0.13, 0.16), to within 0.01 eV. Here k is in the reciprocal axes of the conventional cell."]}, "run_times": {"relaxation_and_ground_state": ["The learned potential PET-MAD, first guess at the structure, which DFT may not use (74 atoms): 58 s on 4 vCPUs (AMD EPYC).", "r²SCAN+rVV10 single point, 2 runs (74 atoms, 12 k-points, spin-polarised): 27 to 44 s each on 16 vCPUs (Intel Xeon).", "r²SCAN+rVV10 relaxation, 4 runs (74 atoms): from 15 s (12 k-points, 2 steps) to 2.0 min (12 k-points, 15 steps) on 16 vCPUs, summing to 3.1 min.", "r²SCAN+rVV10 single point with band energies, 3 runs (74 atoms, 12 k-points): from 17 s (bands at 15 k-points) to 42 s (bands at 53 k-points) on 16 vCPUs, summing to 99 s.", "Together these used 99 vCPU-minutes."]}}